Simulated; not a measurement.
{"formula": "La4IrIn2", "space_group": "C2/m", "property": "optical response and colour of a metal", "method": {"name": "r²SCAN", "program": "dft", "known_error": "In our tests on 21 metals, its reflectance near 633 nm missed the measured one by 4 percentage points in the median, but by 19 to 28 in copper, TiN and AuAl₂, and in an earlier test by 38 in VN."}, "notes": ["The spectrum is that of independent particles, without local fields or spin–orbit coupling. The free electrons' damping isn't calculated, but taken as 0.1 eV. The transitions between bands are smeared by 0.1 eV, and their lifetimes, which would smooth peaks and dips, are left out.", "A reflectance is a flat surface's at normal incidence, and the colour is that of its mirror reflection in daylight. They and ε are means over polarisations. The film is free-standing and has that mean ε, and the sunlight is AM1.5G. The sphere is far smaller than the wavelength, and a value for a range is a mean over photon energy.", "r²SCAN misplaces the f levels of La, so the transitions from or to them are unreliable.", "The lowest plasmon is taken as the first energy at which ε₁ rises through zero with an ε₂ under 2, or under 5 if that zero is sharp. The strongest peak of energy loss can lie far higher. Over 8 eV ε₁ often grazes zero, so the plasmon can be many eV wide, and another zero could have counted. Its energy hasn't been tested against measurement."], "values": {"unscreened_plasma_energy_of_free_electrons_eV": 2.46, "least_unscreened_plasma_energy_over_polarisations_eV": 2.16, "polarisation_of_plasmon_and_onset": "in the direction in which the crystal conducts best", "lowest_plasmon_eV": 11.12, "interband_onset_eV": null, "reflectance_percent": {"450 nm": 44, "550 nm": 52, "633 nm": 52, "650 nm": 52}, "permittivity_at_633_nm": {"ε1": -1.5, "ε2": 16}, "interband_ε2": {"0.5 eV": 62, "0.75 eV": 46, "1 eV": 37, "1.25 eV": 27, "1.5 eV": 20, "2 eV": 16, "3 eV": 9.3, "5 eV": 9.9}, "plasmonic_quality_−ε1/ε2_at_633_nm": 0.09, "colour_CIELAB": {"L*": 77, "a*": -1, "b*": 7, "C*": 7}, "sunlight_absorbed_by_an_opaque_piece_percent": 44, "daylight_through_a_10_nm_film_percent": 31, "width_of_hyperbolic_range_eV": 0.0, "absorption_of_a_small_sphere_in_water_um2_per_um3": {"400 to 700 nm": 21, "700 to 1350 nm": 6.3}, "mean_interband_ε2_from_800_to_2500_nm": 36}, "structure": {"cell": {"a": 12.053, "b": 4.766, "c": 8.964, "beta": 120.31}, "sites": [["La", "4i", 0.074, 0, 0.3465], ["La", "4i", 0.329, 0, 0.9381], ["Ir", "2a", 0, 0, 0], ["In", "4i", 0.3641, 0, 0.3459]], "relaxed_in": "r²SCAN", "starting_structure": "a calculated one from the Alexandria database"}, "ground_state": {"method": "r²SCAN", "program": "dft", "energy_above_hull_meV_per_atom": 34, "magnetic_order": "none"}, "notes_on_the_results": {"notes": ["The free electrons' plasma energy is 2.46 eV (2.9 perpendicular to the bc plane, 2.3 along b and 2.2 along c). The plasmon is given for light polarised in the direction in which the crystal conducts best. That polarisation's ε₁ first rises through zero at 4.17 eV, but with an ε₂ of 6.3 that is too damped to count as a plasmon. The lowest zero that is sharp, or has little loss, is the plasmon at 11.12 eV.", "Up to 8 eV, the mean ε₂ of the transitions between bands has a local peak of 9.9 at 4.9 eV. For light polarised in the direction in which the crystal conducts best, the ε₂ of the transitions between bands is already over 1 at 0.3 eV, the lowest energy that is looked at, so no onset is given. A clear window, in which it stays under 1 just above the plasmon, is looked for only where the plasmon lies under 5 eV.", "At 633 nm, by axis, ε is −4.7 + 17i at 55° from a, −1.2 + 14i along b and 1.5 + 18i at 24° from c. Depending on the polarisation, the reflectance runs from 50 to 57%, a contrast of 7 points.", "The absorption of a small sphere of it in water has no strong, clear peak between 0.5 and 5 eV, but rises to 53 μm² per μm³ by 5 eV. The sphere's plasmon needs ε₁ near −3.5 and a small ε₂.", "From 0.3 eV, the lowest energy that is looked at, to 2.16 eV, ε₁ is negative for one polarisation and positive for another, and that is the widest of several such stretches. But to count as hyperbolic it has to be larger in size than ε₂ in both, and no such range is 0.05 eV wide. Within that stretch it comes nearest at 0.41 eV, where ε is −45 + 98i nearly perpendicular to the bc plane and 16 + 77i at 10° from c."]}, "run_times": {"this_property": ["r²SCAN single point with independent-particle optics (7 atoms, 288 k-points, 158 bands, k·p interpolation between the k-points): 3.0 min on 4 vCPUs (AMD EPYC)."]}}